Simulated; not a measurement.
{"formula": "InGaO3", "space_group": "R-3", "property": "spin–orbit splittings at the band edges", "method": {"name": "r²SCAN with spin–orbit coupling", "program": "dft", "known_error": "In our tests on 11 semiconductors with no atom heavier than tellurium, r²SCAN's split-off energies were typically 5% under the measured ones (in Carrier and Wei, arXiv:cond-mat/0403409), while its gaps are usually too narrow, and its spin splittings have had only one test against measurement (Sakano et al., arXiv:1205.3005)."}, "notes": ["The bands, and so the gap, were made self-consistent with spin–orbit coupling, with no atom moved.", "The crystal has an inversion, which with time reversal keeps every level twofold, so no band's spins are split.", "Coordinates of k are in the reciprocal axes of the conventional cell.", "The remaining notes are on the crystal's structure and ground state.", "The gap of an oxide of Zn, Cd, In or tetravalent Sn in r²SCAN is often half the real one."], "structure": {"cell": {"a": 5.226, "c": 14.113}, "sites": [["In", "6c", 0, 0, 0.1382], ["Ga", "6c", 0, 0, 0.3504], ["O", "18f", 0.0223, 0.3797, 0.9216]], "relaxed_in": "r²SCAN", "starting_structure": "a calculated one from the Alexandria database"}, "values": {"r²SCAN_gap_without_the_coupling_eV": 2.43, "r²SCAN_gap_with_the_coupling_eV": 2.43, "valence_top_at": "near k = (0.22, 0.14, 0.25)", "conduction_bottom_at": "Γ", "valence_spin_splitting_meV": 0, "valence_spin_splitting_coefficient_α_eV_Å": 0, "conduction_spin_splitting_meV": 0, "conduction_spin_splitting_coefficient_α_eV_Å": 0}, "measured": ["Measured on GaInO3 (β-Ga2O3 type, C2/m): band gap 3.3 eV (approximate)."], "ground_state": {"method": "r²SCAN", "program": "dft", "energy_above_hull_meV_per_atom": 44, "magnetic_order": "none"}, "notes_on_the_results": {"notes": ["Without the coupling, neither edge is a threefold level that lies clear of the other bands, so no split-off energy is given.", "The remaining notes are on the crystal's structure and ground state.", "The crystal lies 44 meV per atom above another structure of this formula, a measured one (COD 4031807) in space group P6_3/mmc."]}, "run_times": {"this_property": ["r²SCAN+SOC single point with band energies (10 atoms, 98 k-points, with a search for the band edges over many further k-points): 8 s on 16 vCPUs (AMD EPYC)."]}}